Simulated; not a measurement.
{"formula": "ScPuBr5", "space_group": "P2_1/m", "property": "electric field gradients and quadrupole couplings", "method": {"name": "r²SCAN+rVV10", "program": "dft", "known_error": "In our tests on 74 crystals, none a known magnet or with a U, 83 quadrupole couplings lay typically 10% from the measured ones, but small ones can be far off, and in four salts with nearly degenerate d orbitals Fe's Mössbauer splittings were mostly 1.6 to 3 times too large."}, "notes": ["The gradients are for atoms at rest. Vzz is the tensor's principal value of largest size. A coupling is the size of eQVzz/h, for the isotope's tabulated quadrupole moment Q (Stone, IAEA, INDC(NDS)-0833, 2021). A site's number counts its element's sites in the structure's order.", "Spin–orbit coupling is left out, which can move the gradients at and beside Pu. In our tests it moved some heavy elements' by next to nothing, and Bi's in Bi₂Se₃ by over half.", "The gradients are those of the magnetic state, whose order, uneven filling of the orbitals or slight distortion can give a site a gradient or an asymmetry that the structure's symmetry forbids. Where it makes a site's atoms differ, the largest is given. An NQR line leaves out the hyperfine field of that order, which would split it.", "The remaining notes are on the crystal's structure and ground state.", "A partly filled 5f shell has several states in r²SCAN, and a calculation can end in one that is up to 0.1 eV per atom above the lowest, with another gap and another ranking of the magnetic orders.", "r²SCAN puts the filled 5f levels of plutonium too high and the empty ones too low, so the real gap may be much wider than r²SCAN's, as it was by 1.5 to 2 eV in our tests of three dioxides.", "The ground state's two gaps alone don't show whether spin–orbit coupling has inverted the bands.", "r²SCAN+rVV10 can choose the wrong magnetic order, or give one to a crystal that really has none."], "caution": "Some of these results are doubtful; see the notes after them.", "structure": {"cell": {"a": 7.658, "b": 3.944, "c": 13.074, "beta": 89.15}, "sites": [["Sc", "2e", 0.0789, 0.25, 0.1499], ["Pu", "2e", 0.5637, 0.25, 0.6602], ["Br", "2e", 0.1464, 0.25, 0.7895], ["Br", "2e", 0.1411, 0.25, 0.3582], ["Br", "2e", 0.4436, 0.25, 0.1674], ["Br", "2e", 0.6759, 0.25, 0.4332], ["Br", "2e", 0.8161, 0.25, 0.9845]], "relaxed_in": "r²SCAN+rVV10", "starting_structure": "a calculated one from the Alexandria database"}, "values": {"sites": {"Sc": {"Vzz_1e21_V_per_m2": 1.8, "asymmetry": 0.87, "isotope": "45Sc", "quadrupole_coupling_size_MHz": 9.56, "highest_NQR_line_MHz": 1.88}, "Pu": {"Vzz_1e21_V_per_m2": null}, "Br1": {"Vzz_1e21_V_per_m2": -20.1, "asymmetry": 0.16, "Vzz_axis": "at 88° to its shortest bond (to Sc)", "isotope": "79Br", "quadrupole_coupling_size_MHz": 150, "highest_NQR_line_MHz": 75.5}, "Br2": {"Vzz_1e21_V_per_m2": 6.19, "asymmetry": 0.94, "Vzz_axis": "at 19° to its shortest bond (to Sc)", "isotope": "79Br", "quadrupole_coupling_size_MHz": 46.2, "highest_NQR_line_MHz": 26.3}, "Br3": {"Vzz_1e21_V_per_m2": -6.23, "asymmetry": 0.99, "isotope": "79Br", "quadrupole_coupling_size_MHz": 46.5, "highest_NQR_line_MHz": 26.8}, "Br4": {"Vzz_1e21_V_per_m2": 5.07, "asymmetry": 0.86, "Vzz_axis": "at 53° to its shortest bond (to Pu)", "isotope": "79Br", "quadrupole_coupling_size_MHz": 37.9, "highest_NQR_line_MHz": 21.2}, "Br5": {"Vzz_1e21_V_per_m2": -12.2, "asymmetry": 0.42, "Vzz_axis": "along a", "isotope": "79Br", "quadrupole_coupling_size_MHz": 91.0, "highest_NQR_line_MHz": 46.8}}}, "ground_state": {"method": "r²SCAN+rVV10", "program": "dft", "energy_above_hull_meV_per_atom": 29, "magnetic_order": "ferromagnetic", "kind_of_order_is_decided_in_this_method": false}, "notes_on_the_results": {"notes": ["In 10²¹ V/m², Vzz comes out as +9.21 (asymmetry 0.66) at Pu. That isn't given as a value, since the f shell may be partly filled, and this calculation can't be relied on for which of its orbitals are filled.", "By Löwdin's projections, Br1's p orbital along the axis of Vzz holds 1.90 electrons, and the two across it 1.76 each on average; Br3's p orbital along the axis of Vzz holds 1.80 electrons, and the two across it 1.75 each on average; Br5's p orbital along the axis of Vzz holds 1.86 electrons, and the two across it 1.77 each on average. These counts move charge from anions to cations, so they compare only between sites with like neighbours, and to about 0.03 electron. In our tests an imbalance of under 0.2 electron followed the gradient poorly.", "Where the asymmetry is near 1, Vzz's sign and axis say little.", "The remaining notes are on the crystal's structure and ground state.", "The crystal's strongest bonds, judged by their lengths, formed layers before its relaxation, and now form a three-dimensional network.", "The ground state's moments on plutonium are the spins alone, without the orbital moments that spin–orbit coupling brings. The real moments on plutonium, and their order, may be quite different, or they may vanish.", "The magnetic order is undecided, since the lowest states are too close to rank with confidence."]}, "run_times": {"this_property": ["r²SCAN+rVV10 single point with electric field gradients (14 atoms, 100 k-points, spin-polarised): 72 s on 16 vCPUs (Intel Xeon).", "r²SCAN+rVV10 single point (14 atoms, 100 k-points, spin-polarised): 68 s on 16 vCPUs (Intel Xeon).", "Together these used 37 vCPU-minutes."]}}